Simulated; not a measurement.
{"formula": "CsPbVS4", "space_group": "P2_1/m", "property": "effective masses", "method": {"name": "r²SCAN+rVV10 without spin–orbit coupling or phonons, as the bare bands' conductivity masses, averaged over each edge's carriers at 300 K", "program": "The DFT code and BoltzTraP2 26.3.1"}, "notes": ["A carrier's mass is the harmonic mean over directions.", "The distance to the next band is the least at one k-point, among the states within 0.1 eV of the edge.", "Spin–orbit coupling on its heavy atoms can change the masses markedly.", "Values are capped at 50 mₑ. A heavier mass is only rough, and the interpolation's noise can make it far too light.", "Coordinates of k are in the reciprocal axes of the conventional cell."], "caution": "Some of these results are doubtful; see the notes after them.", "values": {"electron_mass_mₑ": 3.6, "electron_masses_by_direction_mₑ": {"along a": 2.2, "along b": 2.8, "normal to the ab plane": "over 50"}, "electron_density_of_states_mass_mₑ": 4.2, "effective_density_of_conduction_states_at_300_K_per_cm3": 2.1e+20, "conduction_bottom_at": "zone-boundary point k = (0.5, 0, −0.5)", "distance_to_the_next_conduction_band_eV": 0.01, "hole_mass_mₑ": 1.9, "hole_masses_by_direction_mₑ": {"along b": 1.3, "at 7° from the normal to the bc plane": 2.2, "at 7° from c": 3.5}, "hole_density_of_states_mass_mₑ": 3.4, "effective_density_of_valence_states_at_300_K_per_cm3": 1.6e+20, "valence_top_at": "near k = (0.5, 0.37, 0)", "distance_to_the_next_valence_band_eV": 0.0}, "structure": {"cell": {"a": 6.702, "b": 6.858, "c": 9.245, "beta": 108.19}, "sites": [["Cs", "2e", 0.2172, 0.25, 0.4303], ["Pb", "2e", 0.255, 0.25, 0.9502], ["V", "2e", 0.6958, 0.25, 0.8221], ["S", "2e", 0.8882, 0.25, 0.6749], ["S", "2e", 0.891, 0.25, 0.0543], ["S", "4f", 0.5077, 0.5005, 0.2151]], "relaxed_in": "r²SCAN+rVV10", "starting_structure": "a calculated one from the Alexandria database"}, "ground_state": {"method": "r²SCAN+rVV10", "program": "dft", "energy_above_hull_meV_per_atom": 0, "magnetic_order": "none"}, "notes_on_the_results": {"notes": ["Electrons, whose edge lies at the zone-boundary point k = (0.5, 0, −0.5): 2.23 mₑ along a, 2.79 along b and 59 normal to the ab plane, with a harmonic mean of 3.65. Their density-of-states mass, with all bands and valleys, is 4.18 mₑ. At the edge's own wavevector, the next band lies 0.19 eV higher. Among the states within 0.1 eV of the edge, that vertical distance falls to about 0.01 eV.", "The remaining notes are on the crystal's structure and ground state.", "Spin–orbit coupling narrows the gap in r²SCAN+rVV10 little, if at all. In our tests on such compounds of Pb, Bi or Po, that gap was typically 20 to 30% narrower than HSE06's, which may itself be too wide."], "on_the_method": {"known_error": "We have no test on bands as narrow as its electrons', whose masses depend strongly on the functional, and whose real carriers often hop as small polarons, while in our tests the holes' masses of nine semiconductors were 13% off HSE06's."}}, "run_times": {"this_property": ["r²SCAN+rVV10 single point with band energies, 6 runs (14 atoms, 24 k-points): from 12 s (bands at 268 k-points) to 30 s (bands at 320 k-points) on 16 vCPUs, summing to 1.9 min.", "r²SCAN+rVV10 single point with band energies (14 atoms, 24 k-points, bands at 1 k-point): 5 s on 4 vCPUs (AMD EPYC).", "BoltzTraP2, band interpolation and Boltzmann transport (14 atoms, 9 bands, 599 irreducible k-points): 23 s on 4 vCPUs (AMD EPYC).", "Together these used 33 vCPU-minutes."]}}